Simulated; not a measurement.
{"formula": "Ca2PdCu", "space_group": "P2_1/m", "property": "surface energy and work function", "of": {"face": "(0 0 1)", "termination": "Ca, with Cu at 1.11 Å beneath it as cut"}, "method": {"name": "r²SCAN on a slab", "program": "dft", "known_error": "In our r²SCAN tests, work functions were 0.2 eV too low on average and up to 0.7 (37 faces of 16 crystals), and five elements' mean surface energies within 21% of measurement; compounds' are untested."}, "notes": ["The surface stress is rough: in our test on one face of a metal, it went from 0.8 to 1.9 N/m with the mesh and the thickness.", "The cut breaks 16.3 Ca–Ca (3.70 to 3.81 Å), 16.3 Ca–Cu (3.07 Å) and 8.1 Ca–Pd (3.02 Å) bonds per nm², for the two new faces together.", "The slab is bare and stoichiometric. A learned potential (PET-OMat) chose its cut and starting positions, from which r²SCAN relaxed it. A reconstruction may have been missed, and no other thickness was tried."], "structure": {"cell": {"a": 5.776, "b": 4.26, "c": 8.164, "beta": 110.72}, "sites": [["Ca", "2e", 0.2151, 0.25, 0.4311], ["Ca", "2e", 0.2205, 0.25, 0.9279], ["Pd", "2e", 0.6291, 0.25, 0.2822], ["Cu", "2e", 0.633, 0.25, 0.783]], "relaxed_in": "r²SCAN", "starting_structure": "a calculated one from the Open Quantum Materials Database", "slab": {"atoms": 16, "thickness_A": 15.3, "surface_cell": {"a": 4.26, "b": 5.78, "gamma": 90.0}}}, "values": {"surface_energy_J_per_m2": 0.86, "work_function_eV": 2.42, "tensile_surface_stress_averaged_over_directions_N_per_m": 0.9, "outer_atoms_move_out_from_slab_middle_A": {"Ca": -0.19}}, "ground_state": {"method": "r²SCAN", "program": "dft", "energy_above_hull_meV_per_atom": 8, "magnetic_order": "none"}, "notes_on_the_results": {"notes": ["Another cut of this face gives 0.94 J/m²."]}, "run_times": {"this_property": ["The learned potential PET-OMat, first guess at the structure, which DFT may not use (8 atoms): 8 s on 4 vCPUs (AMD EPYC).", "The learned potential PET-OMat, screening and relaxations of candidate slabs, 3 runs (at most 112 atoms): from 26 s (1 face) to 2.2 min (14 faces) on 16 vCPUs (AMD EPYC), summing to 3.2 min.", "r²SCAN relaxation in a fixed cell, 4 runs (cell with vacuum): from 17 s to 25 s (both of those: 16 atoms, 63 k-points, 4 steps) on 16 vCPUs (AMD EPYC), summing to 86 s.", "r²SCAN single point, 7 runs: from 15 s (16 atoms, 130 k-points, cell with vacuum) to 66 s (24 atoms, 91 k-points, cell with vacuum) on 16 vCPUs, summing to 4.1 min.", "Together these used 2.3 vCPU-hours.", "These runs were for 4 cuts of its faces together."]}}